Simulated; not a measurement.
{"formula": "Na2Ta4O11", "space_group": "R-3c", "property": "relaxed structure and ground state", "method": {"name": "MS2", "program": "VASP 6.6.1", "in_general": "The crystal is relaxed with density functional theory in VASP, a plane-wave PAW code, using MS2, a meta-GGA functional, with spin. DFT starts from a learned potential's guess (PET-MAD or PET-OMat) where that lies near the starting structure, and from the starting structure too where the guess goes far. A few collinear magnetic orders are tried wherever a moment survives, and the relaxation keeps the starting symmetry unless such an order lowers it. All this is at 0 K, for perfectly ordered crystals, without zero-point energy, spin–orbit coupling, a Hubbard U or long-range dispersion forces. VASP gives the energies, forces and stresses, and our own optimiser moves the atoms and the cell, with the stress corrected for the finite cutoff. In our tests, runs on one structure settled in states up to 0.17 eV per atom apart, and volumes were up to 8% too small."}, "structure": {"cell": {"a": 6.198, "c": 36.669}, "sites": [["Na", "12c", 0, 0, 0.1654], ["Ta", "6b", 0, 0, 0], ["Ta", "18e", 0.3648, 0, 0.25], ["O", "12c", 0, 0, 0.0944], ["O", "18e", 0.7503, 0, 0.25], ["O", "36f", 0.0309, 0.2774, 0.5307]], "relaxed_in": "MS2", "starting_structure": "a measured one from the Crystallography Open Database", "before_relaxation": {"space_group": "R-3c", "cell": {"a": 6.198, "c": 36.56}, "sites": [["Na", "12c", 0, 0, 0.1676], ["Ta", "6b", 0, 0, 0], ["Ta", "18e", 0.3661, 0, 0.25], ["O", "12c", 0, 0, 0.0939], ["O", "18e", 0.75, 0, 0.25], ["O", "36f", 0.0327, 0.2723, 0.5309]]}}, "values": {"volume_Å3_per_atom": 11.96, "density_g_per_cm3": 7.72, "formation_energy_eV_per_atom": -2.778, "band_gap_eV": 3.82, "least_direct_gap_eV": 3.91, "magnetic_order": "none"}, "measured": ["Measured at 293 K: a = 6.198 Å and c = 36.560 Å (Revue de Chimie Minerale 22, 817, 1985; COD 1518102). The relaxed volume is 0.3% larger. In the measured cell, the relaxed fractional coordinates put every atom within 0.08 Å of its measured place."], "notes_on_the_results": {"notes": ["Relaxed Na₂Ta₄O₁₁: space group R-3c, 34 atoms in the primitive cell, 11.96 Å³ per atom, 7.72 g/cm³", "Neighbours: Na has 7 O (3 at 2.44, 1 at 2.60 and 3 at 2.72 Å). Ta1 has 6 O at 1.98 Å [TaO₆ octahedron]. Ta2 has 7 O (6 at 1.96 to 2.02 and 1 at 2.39 Å) [TaO₇ pentagonal bipyramid]. O1 has 3 Ta at 2.02 Å and 1 Na at 2.60 Å. O2 has 3 Ta (2 at 2.00 and 1 at 2.39 Å, the nearest two 156° apart). O3 has 2 Ta at 1.96 and 1.98 Å (135° apart) and 2 Na at 2.44 and 2.72 Å. The shortest Ta–Ta distance is 3.42 Å, Na–Ta 3.58 Å and Na–Na 3.58 Å.", "Formation energy: −2.778 eV per atom, from bcc Na (space group Im-3m), bcc Ta (space group Im-3m) and O₂ molecules.", "Magnetism: no moments survive from a start with parallel spins.", "Band gap (MS2): 3.82 eV, indirect, from Γ to the zone-boundary point k = (0, 0.5, 1). The least direct gap is 3.91 eV, at the zone-boundary point k = (0, 0.5, 1). Here k is in the reciprocal axes of the conventional cell."]}, "run_times": {"this_calculation": ["The learned potential PET-MAD, first guess at the structure, which DFT may not use (34 atoms): 15 s on 4 vCPUs (AMD EPYC).", "VASP, MS2 single point (34 atoms, 16 k-points, spin-polarised, light settings): 23 min on 4 vCPUs (AMD EPYC).", "VASP, MS2 single point (34 atoms, 50 k-points): 9.7 min on 16 vCPUs (AMD EPYC).", "The learned potential PET-OMat, finite-difference Hessian to precondition DFT's relaxation (34 atoms): 10 s on 4 vCPUs (Intel Xeon).", "VASP, MS2 relaxation (34 atoms, 16 k-points, 5 steps): 38 min on 16 vCPUs (AMD EPYC).", "VASP, MS2 single point with band energies (34 atoms, 32 k-points, bands at 72 k-points): 46 min on 16 vCPUs (AMD EPYC).", "Together these used 27 vCPU-hours."]}}